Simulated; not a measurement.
{"material": "amorphous Ga₁₇Te₅₀S₃₃", "family": "infrared chalcogenide glasses", "design": {"base": "Te", "second": "Ga", "second_percent": 17, "third": "S", "third_percent": 33, "fourth": null, "fourth_percent": 0}, "nominal_atomic_percent": {"Ga": 17.0, "S": 33.0, "Te": 50.0}, "method": "One cell of this glass, which learned potentials quenched from the melt and DFT then relaxed. One cell's values scatter about the glass's. The melts were cooled under a load, which was chosen to bring six trial glasses near their measured densities. So fast a quench leaves more disorder than a real glass has, and the composition may really crystallise or unmix. VASP then calculated the cells in r²SCAN+rVV10 at one k-point, without spin. A cell counts as relaxed if no force is over 0.15 eV/Å. A learned potential proposes how the ions follow a strain or a field, and directions in which it slides are pinned. That can leave one cell's modulus a fifth too high. The moduli are Voigt's averages, an upper bound. Neighbours are counted within 0.4 Å of the sum of their covalent radii but not across four-membered rings, and their means are over the atoms. The mean bond length averages each kind of bond's median. The formation energy is from the elements' crystals and molecules, whose runs had their own cutoff and k-meshes, with no correction. The electrons' responses are plain r²SCAN's. The spectrum is of independent electrons on a finer mesh, with the empty bands raised by HSE06's shift. Tauc's line is fitted where α is 100,000 to 400,000 per cm. The index is at 1550 nm, from that spectrum alone. The index leaves out the defects' absorption, below the Tauc gap or under 0.25 eV in r²SCAN. A nearly gapless cell's index can be a fifth from the others'.", "check_against_measurements": {"summary": "Against measurements on chalcogenide films and glasses, this method's mean error, and its root-mean-square error in a change, were: density 3% low and 4% (32 cases, and 1 with no value); Young's modulus 14% low and 20% (32 cases); index 7% high and 11% (18 cases); dielectric constant κ 4% high and 24% (8 cases, and 2 with no value); Tauc gap 22% low and 29% (27 cases). Over amorphous materials of all sorts, they were 1% high and 2% for 50 bond lengths, and 1% high and 13% for 53 coordination numbers. Between like materials the Tauc gap did no better than predicting no change. There were too few cases to judge dielectric constant κ. No formation energy or thermal conductivity was compared.", "properties": {"density": {"bar": "met", "least_change_taken_as_resolved": "10%"}, "Young's modulus": {"bar": "missed, with an error in a change of 20%, against a bar of 13% and 44% for predicting no change", "least_change_taken_as_resolved": "22%"}, "refractive index": {"bar": "missed, with an error in a change of 11%, against a bar of 3.5% and 22% for predicting no change", "least_change_taken_as_resolved": "13%"}, "mean bond length": {"bar": "missed, with an error in a change of 2.7% among films, against a bar of 2% and 22% for predicting no change", "least_change_taken_as_resolved": "4%"}, "mean coordination number": {"bar": "missed, with an error in a change of 13% (15% among films), against a bar of 10% and 69% for predicting no change", "least_change_taken_as_resolved": "17%"}}, "failed": {"Tauc gap, between like materials": "an error in a change of 29%, against a bar of 9% and 24% for predicting no change"}}, "caution": "Some of these results are doubtful; see the notes after them.", "atoms_in_the_cell": {"Ga": 16, "S": 32, "Te": 48}, "density_g_per_cm3": 4.682, "youngs_modulus_gpa": 21.005, "mean_coordination": 2.562, "mean_bond_length_angstrom": 2.515, "formation_energy_ev_per_atom": -0.214, "bulk_modulus_gpa": 16.681, "shear_modulus_gpa": 8.141, "failures": [], "structure_from_the_learned_potential": {"cubic_cell_side_angstrom": 14.208, "positions_angstrom": {"Ga": [[5.008, 9.649, 7.778], [5.592, 0.985, 0.883], [4.435, 0.369, 11.794], [6.228, 12.014, 2.929], [1.004, 9.134, 10.448], [6.676, 7.131, 9.806], [1.993, 10.498, 2.891], [3.326, 6.452, 9.332], [3.924, 9.686, 11.259], [5.446, 3.545, 9.072], [5.682, 6.364, 6.611], [3.069, 13.572, 2.887], [3.383, 11.28, 5.55], [5.558, 8.908, 4.424], [6.149, 11.75, 12.869], [2.665, 4.251, 6.777]], "S": [[3.225, 9.272, 4.49], [7.543, 6.668, 7.824], [6.521, 9.964, 6.163], [0.482, 9.013, 2.131], [1.816, 2.196, 6.31], [2.66, 7.646, 11.172], [5.567, 12.84, 10.97], [1.271, 13.789, 4.309], [5.626, 1.833, 13.003], [3.878, 7.601, 7.43], [2.157, 11.008, 10.783], [4.976, 4.088, 6.884], [3.516, 11.338, 7.742], [2.787, 11.921, 1.432], [2.586, 5.338, 4.775], [7.294, 2.101, 1.938], [4.646, 12.872, 4.446], [6.273, 12.995, 0.757], [1.773, 4.995, 8.697], [5.152, 5.437, 10.374], [11.097, 10.441, 0.541], [0.387, 8.639, 8.322], [1.176, 11.779, 4.778], [7.462, 2.531, 9.166], [5.832, 6.663, 4.409], [3.756, 1.359, 2.14], [7.725, 13.143, 4.229], [5.814, 9.343, 9.923], [2.609, 13.599, 12.692], [8.293, 11.076, 12.522], [4.623, 10.15, 13.345], [6.3, 9.832, 2.477]], "Te": [[3.028, 3.73, 13.12], [1.537, 8.35, 0.062], [13.462, 9.296, 12.448], [0.153, 4.913, 1.769], [11.05, 7.438, 4.758], [6.193, 2.753, 4.009], [12.149, 6.724, 1.496], [8.405, 7.016, 11.738], [13.254, 13.148, 14.025], [12.931, 0.288, 2.248], [3.047, 0.58, 7.56], [9.167, 11.83, 0.515], [3.4, 2.064, 9.962], [5.898, 7.592, 13.635], [8.193, 4.303, 5.056], [9.678, 8.366, 0.884], [12.068, 6.863, 12.846], [10.769, 3.955, 14.051], [6.722, 4.943, 13.814], [12.648, 12.276, 10.813], [13.073, 4.538, 6.354], [13.25, 0.961, 7.998], [0.313, 6.087, 4.556], [11.769, 13.748, 6.043], [9.984, 11.809, 7.063], [10.315, 1.194, 1.97], [3.861, 7.185, 1.47], [13.23, 2.63, 11.711], [1.056, 0.878, 13.736], [12.637, 9.689, 5.164], [0.763, 13.342, 9.123], [8.092, 12.753, 8.907], [13.084, 6.387, 9.434], [9.322, 0.224, 12.492], [9.818, 2.212, 5.92], [10.664, 7.251, 8.478], [11.279, 0.442, 10.339], [9.947, 12.997, 3.392], [8.941, 8.814, 3.523], [11.924, 2.984, 4.289], [12.755, 10.266, 7.864], [0.463, 4.907, 12.934], [8.786, 5.353, 1.363], [7.081, 0.733, 7.549], [3.591, 4.423, 1.553], [11.46, 4.117, 10.012], [9.074, 2.891, 12.113], [9.766, 9.069, 10.33]]}}, "structure_relaxed_by_dft": {"cubic_cell_side_angstrom": 14.312, "positions_angstrom": {"Ga": [[4.991, 9.702, 7.778], [5.594, 0.958, 0.921], [4.486, 0.423, 11.894], [6.285, 12.064, 2.945], [1.018, 9.171, 10.595], [6.756, 7.224, 9.789], [1.961, 10.566, 2.889], [3.348, 6.504, 9.378], [3.959, 9.733, 11.275], [5.542, 3.642, 9.098], [5.662, 6.407, 6.61], [3.098, 13.647, 2.871], [3.423, 11.35, 5.53], [5.554, 8.939, 4.405], [6.07, 11.865, 13.037], [2.643, 4.265, 6.911]], "S": [[3.217, 9.339, 4.472], [7.557, 6.707, 7.785], [6.504, 10.024, 6.15], [0.492, 9.006, 2.134], [1.871, 2.138, 6.477], [2.697, 7.69, 11.25], [5.601, 12.964, 11.11], [1.268, 13.885, 4.26], [5.692, 1.853, 13.149], [3.853, 7.644, 7.448], [2.193, 11.054, 10.771], [4.965, 4.142, 6.928], [3.474, 11.371, 7.735], [2.781, 11.978, 1.417], [2.34, 5.079, 4.822], [7.335, 2.007, 1.988], [4.695, 12.955, 4.433], [6.272, 13.071, 0.777], [1.738, 5.065, 8.821], [5.223, 5.535, 10.409], [11.096, 10.397, 0.489], [0.311, 8.542, 8.487], [1.19, 11.895, 4.777], [7.563, 2.653, 9.123], [5.788, 6.69, 4.395], [3.711, 1.349, 2.09], [7.862, 13.136, 4.22], [5.843, 9.433, 9.925], [2.59, 13.756, 12.694], [8.132, 10.892, 12.747], [4.541, 10.229, 13.409], [6.318, 9.884, 2.458]], "Te": [[3.166, 3.59, 13.337], [1.532, 8.408, 0.052], [13.581, 9.37, 12.58], [0.205, 4.904, 1.707], [11.156, 7.707, 4.83], [6.22, 2.735, 4.013], [12.264, 6.725, 1.48], [8.563, 7.219, 11.678], [13.465, 13.15, 14.121], [13.028, 0.271, 2.233], [3.067, 0.555, 7.78], [9.225, 11.853, 0.393], [3.499, 2.158, 10.07], [6.041, 7.816, 13.533], [8.234, 4.314, 4.989], [9.651, 8.303, 0.974], [12.17, 6.93, 12.894], [10.868, 4.32, 0.05], [6.803, 5.126, 13.438], [12.73, 12.238, 11.048], [12.945, 4.601, 6.398], [13.316, 0.949, 8.176], [0.277, 6.282, 4.99], [11.859, 13.856, 6.158], [10.069, 12.012, 7.225], [10.42, 1.177, 1.928], [4.012, 7.294, 1.276], [13.526, 2.572, 11.981], [1.071, 0.915, 13.796], [12.897, 9.833, 5.14], [0.775, 13.429, 9.216], [8.15, 13.025, 8.991], [12.932, 6.423, 9.554], [9.746, 0.158, 12.913], [9.925, 2.243, 5.808], [10.758, 7.642, 8.533], [11.577, 0.409, 10.593], [10.066, 13.086, 3.355], [8.98, 8.941, 3.603], [12.089, 3.007, 4.239], [13.043, 10.274, 7.901], [0.619, 4.896, 13.233], [8.539, 5.318, 1.278], [7.085, 0.836, 7.572], [3.957, 4.562, 1.557], [11.177, 3.78, 10.336], [9.334, 2.918, 12.264], [9.853, 9.446, 10.413]]}}, "notes_on_the_results": {"known_limit": "A later test found that the cells of amorphous Ga₁₇Te₅₀S₃₃ have partly unmixed. On average, Te is 81% of the atoms in a cell's richer half and 27% in the other, where a random mix would give about 58% and 42%. The means over the cells may therefore depend on their size, and needn't be a uniform film's. "}, "run_times": ["melt and quench on a learned NEP in LAMMPS, and an anneal on PET-MAD-S 1.6, 6 runs (96 to 104 atoms): 1,202 to 1,446 s each on 4 vCPUs (AMD EPYC).", "r²SCAN+rVV10 relaxation in VASP, 6 runs (96 to 104 atoms): 453 to 2,313 s each on 16 vCPUs (AMD EPYC, Intel Xeon).", "a step, with no result, 4 runs: 87 to 154 s each on 16 vCPUs (AMD EPYC, Intel Xeon).", "r²SCAN+rVV10 elastic constants in VASP, 5 runs (96 to 104 atoms): 868 to 2,681 s each on 16 vCPUs (AMD EPYC, Intel Xeon).", "HSE06 levels in VASP, 4 runs (96 to 104 atoms): 171 to 261 s each on 16 vCPUs (AMD EPYC).", "r²SCAN optical spectrum in VASP, 4 runs (96 to 104 atoms): 864 to 1,193 s each on 16 vCPUs (AMD EPYC, Intel Xeon).", "r²SCAN+rVV10 elastic constants in VASP, with no result: 354 s on 16 vCPUs (Intel Xeon)."]}